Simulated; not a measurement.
{"formula": "C10H8CaF4O6", "space_group": "C2/c", "property": "orbital make-up of the electronic states", "method": {"name": "r²SCAN+rVV10, with Löwdin's projections of the states", "program": "our DFT code", "known_error": "In our tests on 61 crystals, our DFT code and VASP agreed within 0.05 eV on a centre and 1 point on a share nine times in ten, but another choice of orbitals often changes a share by 10 to 60% of itself, and typically moves a centre by 0.1 eV, or by 0.3 for an early metal's d and 0.7 for a metal's p."}, "notes": ["Our DFT code projects the states on free atoms' orbitals, made orthogonal by Löwdin's method, and our own script averages over energy, so counts and shares are approximate.", "A shell's centre is the mean energy of the middle 80% of its filled states, over all its element's atoms, and its marks are the means around their 10% and 90% points. Its count includes its share of the bonds, so a formally empty shell has one too.", "Energies are from the valence-band top, and states are counted down to −12 eV. A shell may have gaps between its marks, so its centre is a mean and needn't be a level. Weight in a distant band can pull a mark far out, and the centre too.", "The shares of the highest filled and the lowest empty state are means over any states that are degenerate with them. Those within 0.3 eV can differ, since a flatter band nearby can outweigh that state.", "The rest of the states lies in shells that aren't named, such as most elements' outer s, or in no orbital, as between the atoms. Most metals' empty p shells aren't projected on, so their neighbours' counts and shares take in part of that weight.", "The empty d shell of Ca is projected on for the shares, and not for the counts.", "The d shell of Ca is wide enough to take in part of the neighbours' states, so its weight in the filled states can be too high.", "The remaining notes are on the crystal's structure and ground state.", "The gap in r²SCAN+rVV10 is typically 20 to 30% too narrow, by our tests."], "caution": "Some of these results are doubtful; see the notes after them.", "values": {"filled_shells": {"H 1s": {"electrons_per_atom": 0.7, "centre_eV": -5.71, "lower_mark_eV": -11.4, "upper_mark_eV": -1.3}, "C 2p": {"electrons_per_atom": 2.4, "centre_eV": -5.32, "lower_mark_eV": -9.7, "upper_mark_eV": -0.8}, "O 2p": {"electrons_per_atom": 4.8, "centre_eV": -3.06, "lower_mark_eV": -7.1, "upper_mark_eV": -0.6}, "F 2p": {"electrons_per_atom": 5.2, "centre_eV": -5.7, "lower_mark_eV": -9.0, "upper_mark_eV": -3.0}}, "shares_within_0.3_eV_of_the_valence_band_top_percent": {"C 2p": 64, "F 2p": 23, "O 2p": 11, "the rest": 1}, "shares_within_0.3_eV_of_the_conduction_band_bottom_percent": {"C 2p": 73, "O 2p": 19, "F 2p": 3, "Ca 3d": 1, "the rest": 4}, "shares_of_the_highest_filled_state_percent": {"C 2p": 69, "F 2p": 27, "O 2p": 2, "the rest": 1}, "shares_of_the_lowest_empty_state_percent": {"C 2p": 72, "O 2p": 18, "Ca 3d": 3, "F 2p": 3, "the rest": 4}}, "structure": {"cell": {"a": 10.352, "b": 17.666, "c": 7.601, "beta": 100.83}, "sites": [["Ca", "4e", 0, 0.0305, 0.25], ["H", "8f", 0.1786, 0.1012, 0.5351], ["H", "8f", 0.1362, 0.4555, 0.5096], ["H", "8f", 0.126, 0.3596, 0.5783], ["H", "8f", 0.1792, 0.4317, 0.7402], ["C", "8f", 0.129, 0.2287, 1.0338], ["C", "8f", 0.1461, 0.0998, 0.8976], ["C", "8f", 0.179, 0.2999, 0.0833], ["C", "8f", 0.1993, 0.1772, 0.9499], ["C", "8f", 0.1818, 0.4123, 0.6048], ["O", "8f", 0.0922, 0.0638, 0.0066], ["O", "8f", 0.1564, 0.0743, 0.7469], ["O", "8f", 0.1841, 0.0992, 0.4078], ["F", "8f", 0.0094, 0.2114, 1.0626], ["F", "8f", 0.1056, 0.3474, 0.1592]], "relaxed_in": "r²SCAN+rVV10", "starting_structure": "a measured one from the Crystallography Open Database"}, "ground_state": {"method": "r²SCAN+rVV10", "program": "our DFT code", "energy_above_hull_meV_per_atom": 318, "magnetic_order": "none"}, "notes_on_the_results": {"notes": ["What a shell has below the lowest energy that is counted, as in the 2s bands of N, O and F, is left out, so its count can be short. That limit may run through a band here, so the marks and centres of H 1s may depend on it.", "The remaining notes are on the crystal's structure and ground state.", "The crystal's relaxation moved far from the starting structure.", "Its volume ends 8% smaller than in the measured structure from which it began."]}, "run_times": {"this_property": ["Our DFT code, r²SCAN+rVV10 single point with density of states, 2 runs (58 atoms, 36 k-points, 392-point k-mesh for the density of states): 2.2 to 3.0 min each on 16 vCPUs (AMD EPYC).", "Of these, the runs added for the analysis of the shells (methods run: r²SCAN+rVV10) used 47 vCPU-minutes.", "Of these, the runs added for the analysis of the band edges (methods run: r²SCAN+rVV10) used 35 vCPU-minutes.", "A calculation may also rest on runs that weren't added for it."]}}